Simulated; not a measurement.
{"formula": "YTaO4", "space_group": "C2/c", "property": "point defect", "of": {"defect": "Cl on O's site", "site": ["O", "8f", 0.1575, 0.2903, 0.6607]}, "method": {"name": "r²SCAN supercell at one k-point, searched from several starting structures in PBEsol, relaxed in VASP, given its energies by single points in our DFT code, corrected for its size, and set against HSE06's band edges", "program": "VASP 6.6.1 for the supercells' structures, with our DFT code for their energies, our DFT code for the band edges and the permittivity, and pydefect 0.10.1 for the correction", "known_error": "Twenty donors' levels were 0.15 eV from measured ones on average, but the seven deeper than 0.1 eV were 0.4 off and the worst 1.4; formation energies were 0.5 eV off for Schottky and Frenkel pairs, nearly all in halides, and a like calculation of neutral oxygen vacancies was 0.8 eV off. All those tests but the oxygen vacancies' had VASP's energies for the supercells, and not our DFT code's. The cells weren't relaxed again in our DFT code, which would usually change the energies only slightly. A capture's relaxation and emission peak are more sensitive to that."}, "notes": ["The remaining notes are on the crystal's structure and ground state.", "In a wide-gap oxide of Ti, V, Nb, Ta, Mo or W, the gap in r²SCAN is typically 0 to 15% below the measured edge of absorption, by our tests."], "caution": "Some of these results are doubtful; see the notes after them.", "structure": {"cell": {"a": 6.99, "b": 10.966, "c": 5.06, "beta": 130.65}, "sites": [["Y", "4e", 0, 0.1314, 0.25], ["Ta", "4e", 0, 0.6018, 0.25], ["O", "8f", 0.1575, 0.2903, 0.6607], ["O", "8f", 0.2426, 0.4686, 0.2118]], "relaxed_in": "r²SCAN", "starting_structure": "a calculated one from the Materials Project"}, "values": {"host_band_gap_eV": 5.71, "stable_charges": [1, 0, -1], "further_charges_may_be_stable": true, "transition_levels": [{"charges": "+1/0", "above_valence_band_eV": 4.27, "below_conduction_band_eV": 1.44, "kind": "electron localised at the defect"}, {"charges": "0/-1", "above_valence_band_eV": null, "below_conduction_band_eV": null}], "formation_energy_with_fermi_level_at_valence_band_top_eV": {"+1": -1.73, "0": 2.54, "-1": 7.37}, "formation_energy_with_fermi_level_in_mid_gap_eV": 1.12, "growth_for_these_energies": {"favours_the_defect": "most", "chemical_potentials_from_elements_at_0_K_eV": {"Cl": -2.21, "O": -4.37}, "in_equilibrium_with": ["elemental Ta", "solid YCl₃ from the Materials Project", "solid Ta₄O₅ (structure by analogy)"]}, "unpaired_electrons": {"+1": 0, "0": 1, "-1": 0}, "capture_of_a_carrier": {"charge_before": 0, "captures": "hole", "zero_phonon_line_eV": 4.27, "relaxation_energy_eV": 1.02, "mean_phonon_energy_meV": 66, "huang_rhys_factor": 15.6, "classical_barrier_to_nonradiative_capture_eV": 2.58, "emission_peak_if_radiative_eV": 3.25, "emission_width_at_300_K_eV": 0.66}}, "ground_state": {"method": "r²SCAN", "program": "our DFT code", "energy_above_hull_meV_per_atom": 0, "magnetic_order": "none"}, "notes_on_the_results": {"notes": ["Charges from +1 to −3 were calculated, in a supercell of 60 atoms whose images lie 9.8 Å apart. There, at one mean-value k-point, away from Γ, VASP relaxed 16 defect structures with PBEsol, and then, with r²SCAN, the best at each charge that the defect held. A relaxation stops, often at its first step in the second functional, once it is predicted to gain under 4 meV more in the first or 8 meV in the second, and that gain is counted. One that runs out of steps may have up to 50 meV left. The size correction (after Kumagai and Oba) uses a static permittivity of 13 to 29 by axis. Of two sites it is on the one that is lowest at a charge of +1, by 0.19 eV in PBEsol. Its other charges were started only there, and on another site its levels may differ.", "Aligned by the mean electrostatic potential, HSE06's valence-band top lies 0.72 eV below r²SCAN's, and its conduction-band bottom 0.36 eV above r²SCAN's, whose gap is 4.63 eV with the supercell's settings. These values leave out spin–orbit coupling, which hardly changes the ground state's gap. Unless it is said below, a deep level stays put while those edges move, so its depth changes by that edge's shift.", "The formation energies and levels are from single points in our DFT code with r²SCAN, at the same k-point, on the structures that VASP relaxed: the perfect cell's and the defect's at charges of +1, 0, −1, −2 and −3, and also as the trapped electron distorts it. The elements' energies are our DFT code's too, as the chemical potentials are. The structures, the spins, the orbitals that decide which states count and the relaxation that follows a capture are VASP's. So are r²SCAN's own gap and band edges above, and the energy by which the perfect crystal traps a carrier, which therefore compares only roughly with the energies here.", "At the level (+1/0) the electron is localised on a single Ta (one with 1 Cl and 5 O neighbours). Its energy is taken from the orbital that it fills, in the distorted cell with that orbital empty, since r²SCAN would spread it out, and moves with the conduction-band bottom from r²SCAN to HSE06. The level (0/−1) isn't settled, since if the localised electron comes out too deep, it comes out too near the conduction band. The crossing (+1/−1) doesn't depend on that, and lies 4.55 eV above the valence-band top.", "At a charge of +1, it has 1 Ta at 2.35 Å, 2 Y at 2.57 to 2.60 Å and 6 O at 2.75 to 2.82 Å, where O had 1 Ta at 1.86 Å, 2 Y at 2.29 to 2.36 Å and 6 O at 2.69 to 2.91 Å. At a charge of −1, it has 2 Ta at 2.43 to 2.96 Å, 2 Y at 2.61 Å and 7 O at 2.80 to 2.95 Å, where O had 2 Ta at 1.86 to 3.10 Å, 2 Y at 2.29 to 2.36 Å and 7 O at 2.69 to 2.91 Å, and lies 0.3 Å off the site. At a charge of −2, with one unpaired electron and 70% of the atoms' spin on two Ta, it has 2 Ta at 2.43 to 2.96 Å, 2 Y at 2.59 to 2.63 Å and 7 O at 2.81 to 2.94 Å, where O had 2 Ta at 1.86 to 3.10 Å, 2 Y at 2.29 to 2.36 Å and 7 O at 2.69 to 2.91 Å. At a charge of −3, it has 2 Ta at 2.43 to 2.95 Å, 2 Y at 2.60 to 2.64 Å and 7 O at 2.80 to 2.94 Å, where O had 2 Ta at 1.86 to 3.10 Å, 2 Y at 2.29 to 2.36 Å and 7 O at 2.69 to 2.91 Å. At a charge of 0 the defect has the localised electron. 52% of its orbital is on one Ta, with 19% on another Ta and 6% on one O nearby. The first Ta's 5 bonds to O, of 1.85 to 2.26 Å, lengthen by between 0.00 and 0.09 Å, and its bond to Cl, of 2.35 Å, lengthens by 0.03 Å.", "At a charge of 0 the defect can capture a hole from the valence-band top, which frees 4.27 eV. The atoms then move, by 2.3 amu^½ Å in mass-weighted distance, and give 1.02 eV to phonons, so the emission peaks at 3.25 eV. Of that relaxation, 0.36 eV is the correction for the cell's size, mostly for the ions' polarisation beyond it. The motion and its forces are only those within the cell. By the forces that set off that motion, the phonons' mean energy is 66 meV, and so the Huang–Rhys factor is 16. That makes the band 0.61 eV wide at half its height in the cold, and 0.66 eV at 300 K. The two states' parabolas cross 2.6 eV up, which is the classical barrier to capture without light. Any error in HSE06's gap passes into these energies. Stiff modes rule the phonons' mean energy, so the Huang–Rhys factor is a lower bound. The hole is taken from its band's edge, though by this method it first traps itself in this crystal, by 0.46 eV, which would lower the zero-phonon line by as much. In our tests in GaN, this method's emission peaks were 0.15 to 0.9 eV too low.", "At a charge of −3, but for the move of the conduction-band bottom to HSE06's, electrons are bound hardly more deeply than in the perfect crystal, if at all, and may lie on the host. So that charge isn't counted. A charge more negative than −1 would be unusual for this defect, and isn't counted. Its last electrons may be trapped on the host's atoms beside it. By this method an electron also traps itself in the perfect crystal, by 0.62 eV, so no more than the rest of its depth binds it to the defect. Whether a charge more negative than −1 is stable isn't known, since that turns on an energy that this method can't give.", "Cl₂ and O₂ are taken as no richer than at 1000 K and 1 bar, and all else is at 0 K. With the Fermi level less than 1.73 eV above the valence-band top its energy is below zero, so it would form until it had pushed the Fermi level back.", "The charge 0 is stable by only 0.28 eV, which is within this method's error, so it may not be stable at all. Only the nearest neighbours are listed, so longer bonds may be left out. In such a compound of Ta, HSE06's gap may be too wide as well as too narrow, and the levels' depths err with it. The edges' error also passes into the formation energies of charged states, and of those with a shallow or localised carrier.", "Another form of this crystal is 4 meV per atom lower, so this one may be unstable to a distortion that this supercell can't hold.", "At one or more charges, the potentials at the distant atoms, on which the correction for the supercell's size is aligned, disagree among themselves. So that correction is unusually uncertain there, and the values that it's likeliest to spoil aren't given."]}, "run_times": {"this_property": ["Our DFT code, r²SCAN single point, 8 runs: from 6 s (60 atoms, 1 k-point) to 35 s (60 atoms, 1 k-point, spin-polarised, charged cell) on 4 vCPUs, summing to 2.6 min.", "Our DFT code, HSE06 single point with band energies (12 atoms, 45 k-points, bands at 4 k-points): 39 s on 16 vCPUs (AMD EPYC).", "Our DFT code, r²SCAN single point with band energies, 2 runs (12 atoms, 147 k-points): 11 s (bands at 4 k-points) and 15 s (bands at 15 k-points) on 4 vCPUs.", "Our DFT code, r²SCAN DFPT Γ-point phonons, permittivity and Born charges with their ground state (12 atoms, 75 k-points, further k-points of its own for the field's response): 18 s on 16 vCPUs (AMD EPYC).", "pydefect, finite-size charge corrections, 23 runs: 2 to 4 s each on 4 vCPUs (AMD EPYC), summing to 63 s.", "Its runs, timed or not, include those on the perfect crystal, and any on an element, but not those behind its hull of competing phases."]}}